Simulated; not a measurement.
{"formula": "EuAgTiO4", "space_group": "Pbcm", "property": "magnetic moments under pressure", "method": {"name": "r²SCAN, from cells of slightly less and more volume with the shape and atoms relaxed, at 0 K", "program": "dft", "known_error": "In our tests of r²SCAN on three strongly magnetic metals, the net moment's fall with pressure was within 12% of the measured one in two of them, but three times too small in YFe₂, and in 29 crystals whose d ln m/d ln V was 1 or more, another meta-GGA found no magnetic order in half, and typically differed by a factor of two in the rest."}, "notes": ["The remaining notes are on the crystal's structure and ground state.", "r²SCAN can make the volume of a compound of divalent Eu 5% too small. It also binds trivalent Eu too weakly, by about 0.6 eV for each Eu atom beyond its usual error, in our test against measurement.", "r²SCAN can choose the wrong magnetic order in a metal."], "caution": "Some of these results are doubtful; see the notes after them.", "structure": {"cell": {"a": 12.95, "b": 5.312, "c": 5.226}, "sites": [["Ag", "4d", 0.0774, -0.0051, 0.25], ["Eu", "4d", 0.3944, -0.0197, 0.25], ["Ti", "4d", 0.2361, 0.4917, 0.25], ["O", "4c", 0.2837, 0.25, 0], ["O", "4c", 0.7372, 0.25, 0], ["O", "4d", 0.1, 0.4618, 0.25], ["O", "4d", 0.4323, 0.5499, 0.25]], "relaxed_in": "r²SCAN", "starting_structure": "a measured one from the Crystallography Open Database"}, "values": {"log_moment_slope_with_log_volume": 0.07, "hydrostatic_bulk_modulus_GPa": 111}, "ground_state": {"method": "r²SCAN", "program": "dft", "energy_above_hull_meV_per_atom": 92, "magnetic_order": "ferromagnetic", "kind_of_order_is_decided_in_this_method": false}, "notes_on_the_results": {"notes": ["With 2% less and more volume (steps of 0.02 in ln V), and the shape and atoms relaxed, in the same magnetic order, the pressure changes by +2.44 and −2.00 GPa, which is a bulk modulus of 111 GPa. Each 1% of volume changes a by 0.51%, b by 0.28% and c by 0.21%.", "The integral of the spin density's size, which is 0.91 μB per atom, changes by −0.14% when squeezed and by +0.13% when stretched, so d ln m/d ln V is 0.07. The net moment doesn't change.", "A small strain leads to a lower energy, so the structure may be unstable, and these results are for it with its symmetry kept.", "The remaining notes are on the crystal's structure and ground state.", "Started from a learned potential's guess instead, DFT relaxes the crystal into another form, with space group Pbcm and 13.61 Å³ per atom, which is 7 meV per atom lower, and which the energy above the hull doesn't count.", "Its Eu has a moment of about 6 μB, which marks it as trivalent, or nearly so. The real trivalent ion has no moment in its ground state, since its orbital moment, which is left out here, cancels its spin. r²SCAN also puts its one empty majority-spin 4f level at or just above the Fermi level, which closes any real gap or makes it far too narrow.", "The magnetic order is undecided, since the lowest states are too close to rank with confidence.", "r²SCAN puts europium's filled 4f states too high, which often closes a gap, and then makes its magnetic order unreliable. In that functional the crystal's electrons nearly fill whole bands, so the real one may well be a semiconductor."]}, "run_times": {"this_property": ["r²SCAN relaxation in a fixed cell, 6 runs (28 atoms, 252 k-points, spin-polarised): from 2.0 min (1 step) to 6.6 min (6 steps) on 16 vCPUs (Intel Xeon), summing to 29 min."]}}